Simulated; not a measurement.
{"material": "TiPt₈ on Ga₂AsSb(001)", "family": "metallic compounds on III–V and II–VI semiconductors", "design": {"semiconductor": "Ga2AsSb", "face": "(001)", "contact": "TiPt8"}, "name": "TiPt₈ on Ga₂AsSb(001)", "semiconductor": "Ga2AsSb", "semiconductor_face": "(001)", "contact": "TiPt8", "contact_structure": "relaxed from COD 1522696", "contact_space_group": "I4/mmm", "spin": "none, so any magnetic order is left out", "terminating_element": null, "segregated_element": null, "method": "Periodic cells of alternating semiconductor and contact, each with two interfaces and its own orientation of the contact, which takes the strain. The learned potential PET-MAD chose each cell's endings and arrangement. Our DFT code then relaxed all but the semiconductor's middle in r²SCAN (PAW, 480 eV). A barrier joins r²SCAN's Fermi level to the bulk's HSE06 band edges through the electrostatic potential in that middle, with spin–orbit coupling in the valence edge. It and the interface energy are means of the cell's two interfaces. The interface energy is against the bulk semiconductor and the strained contact, whose strain energy is the learned potential's, at the chemical potentials given, which are in the middle of any range that is left free, and against the pure element for any added atoms. That with no reservoir has each cell at the potentials that favour it least, of those that the two crystals allow with the difference between the two mixed elements held as given. A relaxation has settled once its forces are under 0.12 eV/Å and the next step promises under 0.03 eV, or once they are under 0.35 eV/Å and two steps have gained under 0.03 eV.", "check_against_measurements": {"summary": "This method failed its comparison with measurements on such contacts. Against 47 published barriers of cleanly laid contacts on III–V crystals, nearly all pure metals and two on an antimony-covered face, it was 0.30 eV off (root mean square), and 0.19 eV too low on average. The difference between two contacts on one crystal was 0.22 eV off, which is worse than the 0.17 eV of predicting none, though the difference between two semiconductors under one metal did beat that. These compounds, the ordered alloys and interface energies are unchecked. So these values are this method's, and aren't known to be a real contact's.", "properties": {}}, "notes": ["arsenic's chemical potential is against its layers as r²SCAN relaxed them, which lie much further apart than in grey arsenic", "every interface is clean and at 0 K; the search lets the outer 3 to 4 Å of each crystal mix, which for a reactive metal can take up most or all of the contact, as that may be only 11 Å thick", "the search is short and can miss the lowest arrangement, and the barriers have no image lowering or band bending", "the k-mesh is shifted to leave out the zone's centre, so states at a band's very edge aren't sampled; a negative barrier means that the Fermi level lies in the band, and its size is rough", "VASP supplied the band edges' small steps from the k-mesh to the true extrema, and the spin–orbit shift", "the two mixed elements' chemical potentials differ as the energies of formation of GaAs and GaSb do, or as nearly as the contact allows", "Ga₂AsSb is an ordered crystal, which stands for the alloy with equal parts", "a parent compound's calculated gap is 0.2 to 0.4 eV too narrow, so this crystal's is probably narrower than the real alloy's"], "caution": "Some of these results are doubtful; see the notes after them.", "electron_barrier_eV": 0.09, "hole_barrier_eV": 0.32, "hse06_band_gap_eV": 0.41, "interface_energy_J_per_m2": -0.17, "interface_energy_with_no_reservoir_J_per_m2": 0.04, "values_are": "means over the cells", "cells_without_a_result": 0, "barrier_standard_error_eV": 0.18, "barrier_standard_error_is": "from the difference between a cell's two interfaces", "chemical_potentials_against_the_elements_eV": {"Ga": -0.2, "As": -0.63, "Sb": -0.2, "Ti": -2.2, "Pt": -0.28}, "cells": [{"contact_face": "(110)", "contact_strains_percent": [0.7, -0.0], "area_angstrom2": 69.7, "formula": "As13Ga32Pt71Sb17Ti9", "electron_barrier_eV": -0.01, "hole_barrier_eV": 0.43, "interface_energy_J_per_m2": -0.06, "rough_electron_barriers_at_the_semiconductors_upper_and_lower_faces_from_the_field_in_its_middle_eV": [-0.37, 0.34], "k_mesh": [4, 4, 1], "largest_force_eV_per_angstrom": 0.115, "relaxation_settled": true, "thickest_mixed_layer_angstrom": 2.5, "contact_atoms": 80, "contact_atoms_over_3.6_angstrom_from_the_semiconductors": 52, "structure_from_the_learned_potential": {"lattice_angstrom": [[8.351, 0.0, 0.0], [0.0, 8.351, 0.0], [3.362, -1.799, 40.205]], "species": ["Ti", "Ti", "Ti", "Pt", "Pt", "Pt", "Pt", "Pt", "Pt", "Ga", "Pt", "Ga", "Pt", "Pt", "Pt", "Ga", "Ga", "Pt", "Pt", "Sb", "Pt", "Sb", "Sb", "Sb", "Pt", "Ga", "Ga", "Ga", "Ga", "As", "As", "As", "As", "Ga", "Ga", "Ga", "Ga", "Sb", "Sb", "Sb", "Sb", "Ga", "Ga", "Ga", "Ga", "As", "As", "As", "As", "Ga", "Ga", "Ga", "Ga", "Sb", "Sb", "Sb", "Sb", "Ga", "Ga", "Ga", "Ga", "As", "As", "As", "As", "Ga", "Ga", "Ga", "Ga", "Sb", "Sb", "Sb", "Sb", "Sb", "Ga", "Ga", "Ga", "Ga", "As", "Pt", "Pt", "Pt", "Pt", "Pt", "Pt", "Pt", "Pt", "Pt", "Pt", "Pt", "Pt", "Pt", "Ti", "Pt", "Ti", "Ti", "Pt", "Pt", "Pt", "Pt", "Pt", "Pt", "Pt", "Pt", "Pt", "Pt", "Pt", "Pt", "Pt", "Pt", "Pt", "Pt", "Pt", "Pt", "Pt", "Ti", "Ti", "Ti", "Pt", "Pt", "Pt", "Pt", "Pt", "Pt", "Pt", "Pt", "Pt", "Pt", "Pt", "Pt", "Pt", "Pt", "Pt", "Pt", "Pt", "Pt", "Pt", "Pt", "Pt", "Pt", "Pt", "Pt"], "cartesian_positions_angstrom": [[2.955, 3.237, -14.766], [5.84, 0.373, -14.768], [8.356, 6.01, -14.748], [5.639, 5.986, -14.652], [0.187, 0.356, -14.635], [5.692, 3.158, -14.639], [0.347, 3.24, -14.555], [2.588, 6.002, -14.386], [3.167, 0.476, -14.284], [4.345, 7.1, -12.802], [7.19, 1.813, -12.751], [4.6, 1.905, -12.732], [7.212, 4.623, -12.756], [7.012, 7.43, -12.703], [3.976, 4.431, -12.616], [1.388, 4.599, -12.531], [1.276, 7.848, -12.512], [1.894, 1.969, -12.291], [5.718, 3.216, -10.786], [6.378, 5.941, -10.632], [0.622, 6.336, -10.515], [3.294, 6.389, -10.309], [8.138, 2.081, -10.33], [3.592, 1.778, -10.168], [1.85, 3.802, -10.078], [0.079, 8.136, -8.897], [4.416, 4.262, -8.867], [8.402, 4.711, -8.612], [4.014, 8.164, -8.416], [6.278, 8.334, -7.403], [6.347, 4.26, -7.259], [1.935, -0.007, -7.174], [2.247, 4.128, -7.34], [6.264, 6.329, -5.898], [6.278, 2.075, -5.958], [2.082, 6.225, -5.899], [2.075, 2.103, -5.889], [8.351, 6.264, -4.326], [0.0, 2.088, -4.326], [4.176, 6.264, -4.326], [4.176, 2.088, -4.326], [0.0, 0.0, -2.748], [0.0, 4.176, -2.748], [4.176, 0.0, -2.748], [4.176, 4.176, -2.748], [6.264, 8.351, -1.374], [6.264, 4.176, -1.374], [2.088, 0.0, -1.374], [2.088, 4.176, -1.374], [6.264, 6.264, 0.0], [6.264, 2.088, 0.0], [2.088, 6.264, 0.0], [2.088, 2.088, 0.0], [8.351, 6.264, 1.579], [0.0, 2.088, 1.579], [4.176, 6.264, 1.579], [4.176, 2.088, 1.579], [0.0, 0.0, 3.158], [0.0, 4.176, 3.158], [4.176, 0.0, 3.158], [4.176, 4.176, 3.158], [6.264, 8.351, 4.531], [6.264, 4.176, 4.531], [2.088, 0.0, 4.531], [2.088, 4.176, 4.531], [6.252, 6.302, 5.939], [6.253, 2.048, 5.946], [2.096, 6.309, 5.9], [2.09, 2.041, 5.913], [0.03, 6.902, 7.432], [0.024, 1.452, 7.454], [4.142, 6.88, 7.475], [4.145, 1.46, 7.484], [1.026, 4.19, 9.752], [0.438, 6.978, 10.068], [0.439, 1.393, 10.096], [3.738, 6.825, 10.117], [3.738, 1.491, 10.126], [6.094, 4.125, 10.172], [2.117, -0.01, 11.408], [2.136, 2.75, 11.673], [2.165, 5.567, 11.674], [7.672, 5.521, 11.674], [7.642, 2.797, 11.742], [7.605, 8.33, 11.769], [4.911, 8.333, 11.783], [4.952, 5.567, 11.81], [4.915, 2.781, 11.82], [0.686, 1.331, 13.714], [3.42, 6.927, 13.716], [0.807, 4.236, 13.723], [3.524, 1.445, 13.748], [0.729, 6.976, 13.752], [6.352, 7.001, 13.757], [3.516, 4.177, 13.761], [6.288, 1.412, 13.791], [6.276, 4.138, 13.804], [4.896, 2.782, 15.673], [7.688, 0.006, 15.658], [2.123, 5.576, 15.65], [4.915, 0.018, 15.688], [7.723, 5.596, 15.693], [2.133, 2.806, 15.684], [7.68, 2.761, 15.701], [2.089, 8.333, 15.69], [4.876, 5.559, 15.697], [3.492, 6.945, 17.715], [6.283, 4.163, 17.715], [0.712, 1.379, 17.719], [0.75, 4.197, 17.714], [3.526, 1.407, 17.714], [6.312, 6.978, 17.716], [6.297, 1.392, 17.748], [0.727, 6.962, 17.746], [3.511, 4.18, 17.746], [7.682, 0.003, 19.654], [2.118, 5.57, 19.654], [4.909, 2.782, 19.65], [7.644, 2.75, 19.662], [2.081, 8.311, 19.656], [4.866, 5.529, 19.661], [4.949, 0.037, 19.663], [7.723, 5.614, 19.662], [2.161, 2.827, 19.655], [6.299, 1.393, 21.59], [0.718, 6.97, 21.568], [3.518, 4.172, 21.562], [6.312, 6.976, 21.629], [0.733, 4.198, 21.591], [3.54, 1.404, 21.583], [0.71, 1.375, 21.583], [3.502, 6.946, 21.603], [6.276, 4.167, 21.615], [4.896, 5.55, 23.659], [7.658, 2.782, 23.623], [2.116, 8.347, 23.606], [2.162, 2.787, 23.598], [4.947, -0.005, 23.665], [7.645, 5.606, 23.683], [7.678, -0.007, 23.701], [2.097, 5.559, 23.62], [4.914, 2.794, 23.674]]}, "structure_relaxed_in_r2scan": {"lattice_angstrom": [[8.351, 0.0, 0.0], [0.0, 8.351, 0.0], [3.376, -1.757, 40.185]], "species": ["Ti", "Ti", "Ti", "Pt", "Pt", "Pt", "Pt", "Pt", "Pt", "Ga", "Pt", "Ga", "Pt", "Pt", "Pt", "Ga", "Ga", "Pt", "Pt", "Sb", "Pt", "Sb", "Sb", "Sb", "Pt", "Ga", "Ga", "Ga", "Ga", "As", "As", "As", "As", "Ga", "Ga", "Ga", "Ga", "Sb", "Sb", "Sb", "Sb", "Ga", "Ga", "Ga", "Ga", "As", "As", "As", "As", "Ga", "Ga", "Ga", "Ga", "Sb", "Sb", "Sb", "Sb", "Ga", "Ga", "Ga", "Ga", "As", "As", "As", "As", "Ga", "Ga", "Ga", "Ga", "Sb", "Sb", "Sb", "Sb", "Sb", "Ga", "Ga", "Ga", "Ga", "As", "Pt", "Pt", "Pt", "Pt", "Pt", "Pt", "Pt", "Pt", "Pt", "Pt", "Pt", "Pt", "Pt", "Ti", "Pt", "Ti", "Ti", "Pt", "Pt", "Pt", "Pt", "Pt", "Pt", "Pt", "Pt", "Pt", "Pt", "Pt", "Pt", "Pt", "Pt", "Pt", "Pt", "Pt", "Pt", "Pt", "Ti", "Ti", "Ti", "Pt", "Pt", "Pt", "Pt", "Pt", "Pt", "Pt", "Pt", "Pt", "Pt", "Pt", "Pt", "Pt", "Pt", "Pt", "Pt", "Pt", "Pt", "Pt", "Pt", "Pt", "Pt", "Pt", "Pt"], "cartesian_positions_angstrom": [[2.957, 3.21, -14.796], [5.832, 0.347, -14.803], [8.349, 5.962, -14.78], [5.631, 5.936, -14.694], [0.171, 0.31, -14.672], [5.686, 3.14, -14.66], [0.341, 3.171, -14.569], [2.634, 5.965, -14.48], [3.142, 0.425, -14.332], [4.368, 7.07, -12.834], [7.178, 1.766, -12.762], [4.604, 1.852, -12.763], [7.222, 4.562, -12.783], [6.999, 7.374, -12.752], [3.938, 4.408, -12.623], [1.377, 4.628, -12.654], [1.194, 7.882, -12.518], [1.934, 1.928, -12.361], [5.673, 3.201, -10.833], [6.382, 5.91, -10.643], [0.595, 6.364, -10.531], [3.259, 6.372, -10.359], [8.108, 2.142, -10.327], [3.539, 1.788, -10.186], [1.849, 3.854, -10.306], [0.095, 8.182, -8.93], [4.363, 4.239, -8.869], [8.524, 4.707, -8.611], [4.03, 8.164, -8.453], [6.29, 8.34, -7.408], [6.375, 4.263, -7.3], [1.944, -0.003, -7.174], [2.248, 4.183, -7.237], [6.263, 6.321, -5.915], [6.275, 2.086, -5.976], [2.089, 6.247, -5.869], [2.079, 2.114, -5.887], [8.351, 6.264, -4.326], [0.0, 2.088, -4.326], [4.176, 6.264, -4.326], [4.176, 2.088, -4.326], [0.0, 0.0, -2.748], [0.0, 4.176, -2.748], [4.176, 0.0, -2.748], [4.176, 4.176, -2.748], [6.264, 8.351, -1.374], [6.264, 4.176, -1.374], [2.088, 0.0, -1.374], [2.088, 4.176, -1.374], [6.264, 6.264, 0.0], [6.264, 2.088, 0.0], [2.088, 6.264, 0.0], [2.088, 2.088, 0.0], [8.351, 6.264, 1.579], [0.0, 2.088, 1.579], [4.176, 6.264, 1.579], [4.176, 2.088, 1.579], [0.0, 0.0, 3.158], [0.0, 4.176, 3.158], [4.176, 0.0, 3.158], [4.176, 4.176, 3.158], [6.264, 8.351, 4.531], [6.264, 4.176, 4.531], [2.088, 0.0, 4.531], [2.088, 4.176, 4.531], [6.246, 6.305, 5.947], [6.249, 2.044, 5.957], [2.092, 6.312, 5.905], [2.088, 2.036, 5.922], [0.022, 6.905, 7.431], [0.018, 1.448, 7.459], [4.14, 6.897, 7.482], [4.144, 1.449, 7.499], [1.026, 4.19, 9.833], [0.414, 6.994, 10.079], [0.432, 1.38, 10.115], [3.739, 6.827, 10.148], [3.76, 1.478, 10.168], [6.098, 4.123, 10.2], [2.099, -0.022, 11.381], [2.172, 2.752, 11.707], [2.183, 5.572, 11.737], [7.682, 5.522, 11.68], [7.655, 2.804, 11.75], [7.599, 8.343, 11.803], [4.908, 8.328, 11.823], [4.944, 5.557, 11.843], [4.926, 2.783, 11.871], [0.706, 1.332, 13.71], [3.43, 6.947, 13.719], [0.79, 4.225, 13.723], [3.518, 1.436, 13.756], [0.73, 6.979, 13.777], [6.355, 6.99, 13.769], [3.51, 4.176, 13.785], [6.298, 1.403, 13.812], [6.286, 4.14, 13.815], [4.895, 2.778, 15.67], [7.696, 0.004, 15.647], [2.126, 5.58, 15.633], [4.919, 0.013, 15.694], [7.731, 5.594, 15.704], [2.131, 2.813, 15.698], [7.679, 2.755, 15.715], [2.091, 8.334, 15.696], [4.875, 5.552, 15.712], [3.491, 6.948, 17.706], [6.277, 4.164, 17.705], [0.711, 1.369, 17.707], [0.753, 4.2, 17.698], [3.527, 1.405, 17.698], [6.317, 6.978, 17.701], [6.294, 1.389, 17.737], [0.731, 6.957, 17.746], [3.51, 4.183, 17.743], [7.682, -0.001, 19.642], [2.12, 5.57, 19.645], [4.91, 2.784, 19.639], [7.645, 2.748, 19.634], [2.084, 8.313, 19.64], [4.866, 5.542, 19.643], [4.951, 0.035, 19.641], [7.724, 5.604, 19.641], [2.16, 2.824, 19.639], [6.304, 1.388, 21.562], [0.714, 6.969, 21.541], [3.521, 4.17, 21.541], [6.309, 6.974, 21.595], [0.734, 4.199, 21.567], [3.549, 1.402, 21.555], [0.707, 1.372, 21.55], [3.498, 6.948, 21.576], [6.28, 4.161, 21.58], [4.895, 5.54, 23.592], [7.667, 2.78, 23.577], [2.119, 8.352, 23.566], [2.165, 2.782, 23.56], [4.955, -0.015, 23.64], [7.643, 5.619, 23.639], [7.684, -0.005, 23.683], [2.094, 5.562, 23.595], [4.918, 2.784, 23.644]]}}, {"contact_face": "(100)", "contact_strains_percent": [6.8, -0.0], "area_angstrom2": 69.7, "formula": "As16Ga38Pt54Sb15Ti6", "electron_barrier_eV": 0.19, "hole_barrier_eV": 0.22, "interface_energy_J_per_m2": -0.28, "depth_of_the_deepest_atom_whose_bonding_differs_from_the_bulks_angstrom": 4.6, "k_mesh": [4, 4, 1], "largest_force_eV_per_angstrom": 0.106, "relaxation_settled": true, "thickest_mixed_layer_angstrom": 3.4, "contact_atoms": 60, "contact_atoms_over_3.6_angstrom_from_the_semiconductors": 31, "structure_from_the_learned_potential": {"lattice_angstrom": [[8.351, 0.0, 0.0], [0.0, 8.351, 0.0], [2.047, -1.868, 38.096]], "species": ["Ti", "Ti", "Pt", "Pt", "Pt", "Pt", "Pt", "Pt", "Pt", "Pt", "Pt", "Pt", "Ga", "Ga", "Ga", "Pt", "Ga", "Sb", "Sb", "Sb", "Pt", "Pt", "Pt", "Pt", "Ga", "Pt", "Ga", "Ga", "Ga", "Ga", "As", "As", "As", "As", "Ga", "Ga", "Ga", "Ga", "Sb", "Sb", "Sb", "Sb", "Ga", "Ga", "Ga", "Ga", "As", "As", "As", "As", "Ga", "Ga", "Ga", "Ga", "Sb", "Sb", "Sb", "Sb", "Ga", "Ga", "Ga", "Ga", "As", "As", "As", "As", "Ga", "Ga", "Ga", "Ga", "Sb", "Sb", "Sb", "Sb", "Ga", "Ga", "Ga", "Ga", "As", "As", "As", "Pt", "As", "Ga", "Ga", "Ga", "Ga", "Pt", "Pt", "Pt", "Pt", "Pt", "Ga", "Pt", "Pt", "Pt", "Pt", "Ti", "Ti", "Pt", "Pt", "Pt", "Pt", "Pt", "Pt", "Pt", "Pt", "Pt", "Pt", "Pt", "Pt", "Ti", "Ti", "Pt", "Pt", "Pt", "Pt", "Pt", "Pt", "Pt", "Pt", "Pt", "Pt", "Pt", "Pt", "Pt", "Pt", "Pt", "Pt"], "cartesian_positions_angstrom": [[4.237, 1.842, -15.455], [0.101, 1.873, -15.457], [4.262, 4.58, -15.607], [0.09, 7.526, -15.482], [0.092, 4.598, -15.47], [4.298, 7.535, -15.335], [2.146, 0.448, -14.113], [6.479, 0.538, -14.018], [2.149, 3.27, -14.021], [2.128, 6.052, -13.907], [6.358, 3.309, -14.014], [6.393, 6.099, -13.899], [4.258, 4.586, -13.222], [-0.038, 4.595, -12.952], [0.127, 7.724, -12.92], [4.31, 0.086, -12.387], [2.248, 1.703, -12.041], [6.137, 2.046, -11.743], [2.682, 6.522, -11.344], [5.955, 6.612, -11.34], [1.464, 3.903, -11.167], [4.377, 4.627, -10.814], [0.094, 6.474, -10.63], [3.968, 2.056, -10.25], [0.099, 2.101, -10.182], [1.885, 0.286, -9.894], [0.141, 4.578, -8.972], [8.089, 8.085, -8.794], [4.075, 0.426, -8.494], [4.144, 3.777, -8.486], [6.186, 8.313, -7.281], [6.363, 4.165, -7.426], [1.968, -0.0, -7.201], [2.043, 4.22, -7.285], [6.255, 6.177, -5.935], [6.295, 2.13, -5.945], [2.097, 6.238, -5.882], [2.06, 2.141, -5.9], [8.351, 6.264, -4.326], [0.0, 2.088, -4.326], [4.176, 6.264, -4.326], [4.176, 2.088, -4.326], [0.0, 0.0, -2.748], [0.0, 4.176, -2.748], [4.176, 0.0, -2.748], [4.176, 4.176, -2.748], [6.264, 8.351, -1.374], [6.264, 4.176, -1.374], [2.088, 0.0, -1.374], [2.088, 4.176, -1.374], [6.264, 6.264, 0.0], [6.264, 2.088, 0.0], [2.088, 6.264, 0.0], [2.088, 2.088, 0.0], [8.351, 6.264, 1.579], [0.0, 2.088, 1.579], [4.176, 6.264, 1.579], [4.176, 2.088, 1.579], [0.0, 0.0, 3.158], [0.0, 4.176, 3.158], [4.176, 0.0, 3.158], [4.176, 4.176, 3.158], [6.264, 8.351, 4.531], [6.264, 4.176, 4.531], [2.088, 0.0, 4.531], [2.088, 4.176, 4.531], [6.27, 6.258, 5.881], [6.269, 2.094, 5.882], [2.08, 6.308, 5.931], [2.079, 2.044, 5.933], [4.212, 2.007, 7.497], [4.212, 6.34, 7.495], [8.311, 6.363, 7.513], [8.311, 1.976, 7.517], [0.007, 4.171, 8.895], [4.223, 4.175, 8.922], [4.882, -0.002, 9.098], [7.576, -0.01, 9.173], [2.112, 4.174, 10.193], [6.3, 4.17, 10.224], [0.715, 8.346, 11.178], [6.176, -0.015, 11.382], [3.549, -0.01, 11.218], [6.456, 5.844, 11.966], [6.449, 2.478, 11.943], [1.992, 5.777, 12.031], [1.996, 2.574, 12.029], [4.214, 1.606, 12.91], [4.22, 6.724, 12.909], [0.054, 1.391, 13.066], [0.048, 6.967, 13.072], [0.043, 4.18, 13.101], [4.253, 4.17, 13.489], [6.304, 5.632, 14.508], [6.303, 2.73, 14.469], [2.151, 5.648, 14.532], [2.154, 2.724, 14.527], [6.285, 8.352, 14.526], [2.15, 8.357, 14.597], [4.237, 7.016, 15.76], [4.236, 1.348, 15.755], [0.032, 7.017, 15.811], [0.033, 1.345, 15.797], [0.047, 4.185, 15.903], [4.221, 4.188, 15.978], [6.294, 8.353, 17.153], [2.149, 8.358, 17.151], [6.315, 2.814, 17.214], [2.126, 2.817, 17.255], [6.317, 5.536, 17.282], [2.122, 5.546, 17.258], [4.22, 4.179, 18.639], [0.049, 4.177, 18.565], [4.224, 6.904, 18.563], [0.039, 6.907, 18.592], [4.223, 1.451, 18.575], [0.046, 1.448, 18.571], [6.316, 5.537, 19.967], [2.129, 5.532, 19.903], [6.316, 2.832, 19.846], [2.132, 2.819, 19.906], [6.319, 8.359, 20.016], [2.126, 8.351, 20.014], [4.221, 4.188, 21.302], [0.054, 4.189, 21.295], [4.236, 6.998, 21.306], [0.034, 7.004, 21.367], [4.212, 1.343, 21.349], [0.061, 1.349, 21.348]]}, "structure_relaxed_in_r2scan": {"lattice_angstrom": [[8.351, 0.0, 0.0], [0.0, 8.351, 0.0], [2.042, -1.906, 38.095]], "species": ["Ti", "Ti", "Pt", "Pt", "Pt", "Pt", "Pt", "Pt", "Pt", "Pt", "Pt", "Pt", "Ga", "Ga", "Ga", "Pt", "Ga", "Sb", "Sb", "Sb", "Pt", "Pt", "Pt", "Pt", "Ga", "Pt", "Ga", "Ga", "Ga", "Ga", "As", "As", "As", "As", "Ga", "Ga", "Ga", "Ga", "Sb", "Sb", "Sb", "Sb", "Ga", "Ga", "Ga", "Ga", "As", "As", "As", "As", "Ga", "Ga", "Ga", "Ga", "Sb", "Sb", "Sb", "Sb", "Ga", "Ga", "Ga", "Ga", "As", "As", "As", "As", "Ga", "Ga", "Ga", "Ga", "Sb", "Sb", "Sb", "Sb", "Ga", "Ga", "Ga", "Ga", "As", "As", "As", "Pt", "As", "Ga", "Ga", "Ga", "Ga", "Pt", "Pt", "Pt", "Pt", "Pt", "Ga", "Pt", "Pt", "Pt", "Pt", "Ti", "Ti", "Pt", "Pt", "Pt", "Pt", "Pt", "Pt", "Pt", "Pt", "Pt", "Pt", "Pt", "Pt", "Ti", "Ti", "Pt", "Pt", "Pt", "Pt", "Pt", "Pt", "Pt", "Pt", "Pt", "Pt", "Pt", "Pt", "Pt", "Pt", "Pt", "Pt"], "cartesian_positions_angstrom": [[4.245, 1.901, -15.493], [0.104, 1.927, -15.484], [4.238, 4.635, -15.621], [0.1, 7.583, -15.496], [0.088, 4.646, -15.488], [4.291, 7.605, -15.357], [2.14, 0.523, -14.116], [6.528, 0.628, -14.055], [2.113, 3.322, -14.008], [2.152, 6.105, -13.927], [6.342, 3.379, -14.048], [6.361, 6.15, -13.928], [4.246, 4.583, -13.231], [-0.036, 4.666, -12.98], [0.108, 7.68, -12.967], [4.318, 0.094, -12.498], [2.264, 1.755, -12.021], [6.196, 2.07, -11.813], [2.624, 6.676, -11.368], [5.91, 6.602, -11.384], [1.401, 3.964, -11.158], [4.222, 4.7, -10.813], [0.044, 6.516, -10.638], [4.081, 1.977, -10.313], [0.073, 2.139, -10.218], [1.799, 0.418, -9.841], [0.147, 4.652, -8.945], [8.128, 7.969, -8.683], [4.044, 0.463, -8.446], [4.158, 3.688, -8.538], [6.18, 8.306, -7.256], [6.376, 4.144, -7.439], [1.97, -0.056, -7.168], [2.053, 4.166, -7.304], [6.257, 6.157, -5.934], [6.294, 2.125, -5.942], [2.1, 6.173, -5.878], [2.062, 2.11, -5.901], [8.351, 6.264, -4.326], [0.0, 2.088, -4.326], [4.176, 6.264, -4.326], [4.176, 2.088, -4.326], [0.0, 0.0, -2.748], [0.0, 4.176, -2.748], [4.176, 0.0, -2.748], [4.176, 4.176, -2.748], [6.264, 8.351, -1.374], [6.264, 4.176, -1.374], [2.088, 0.0, -1.374], [2.088, 4.176, -1.374], [6.264, 6.264, 0.0], [6.264, 2.088, 0.0], [2.088, 6.264, 0.0], [2.088, 2.088, 0.0], [8.351, 6.264, 1.579], [0.0, 2.088, 1.579], [4.176, 6.264, 1.579], [4.176, 2.088, 1.579], [0.0, 0.0, 3.158], [0.0, 4.176, 3.158], [4.176, 0.0, 3.158], [4.176, 4.176, 3.158], [6.264, 8.351, 4.531], [6.264, 4.176, 4.531], [2.088, 0.0, 4.531], [2.088, 4.176, 4.531], [6.281, 6.262, 5.888], [6.28, 2.089, 5.89], [2.073, 6.306, 5.933], [2.072, 2.044, 5.935], [4.205, 2.029, 7.478], [4.206, 6.318, 7.473], [8.32, 6.357, 7.522], [8.32, 1.981, 7.523], [0.023, 4.169, 8.92], [4.274, 4.176, 8.933], [4.642, -0.006, 9.101], [7.72, -0.011, 9.224], [2.154, 4.184, 10.203], [6.333, 4.158, 10.278], [0.792, 8.359, 11.25], [6.099, -0.041, 11.101], [3.446, -0.009, 11.27], [6.477, 5.904, 11.957], [6.445, 2.373, 11.919], [1.96, 5.719, 12.089], [1.965, 2.65, 12.086], [4.205, 1.623, 12.906], [4.232, 6.709, 12.901], [0.052, 1.404, 13.112], [0.046, 6.984, 13.121], [0.071, 4.193, 13.169], [4.278, 4.173, 13.513], [6.3, 5.639, 14.519], [6.292, 2.721, 14.473], [2.176, 5.66, 14.582], [2.17, 2.742, 14.583], [6.323, 8.358, 14.587], [2.132, 8.372, 14.653], [4.24, 7.026, 15.753], [4.236, 1.356, 15.751], [0.034, 7.016, 15.834], [0.038, 1.355, 15.817], [0.048, 4.192, 15.963], [4.232, 4.202, 16.003], [6.272, 8.351, 17.147], [2.177, 8.373, 17.15], [6.311, 2.816, 17.212], [2.133, 2.831, 17.287], [6.315, 5.54, 17.293], [2.122, 5.55, 17.279], [4.214, 4.191, 18.672], [0.046, 4.188, 18.582], [4.222, 6.91, 18.563], [0.04, 6.92, 18.589], [4.228, 1.457, 18.582], [0.041, 1.45, 18.57], [6.311, 5.545, 19.966], [2.118, 5.533, 19.918], [6.322, 2.852, 19.839], [2.133, 2.836, 19.921], [6.312, 8.379, 20.006], [2.131, 8.357, 20.002], [4.226, 4.201, 21.306], [0.032, 4.188, 21.309], [4.242, 7.006, 21.303], [0.033, 7.015, 21.353], [4.202, 1.343, 21.359], [0.061, 1.358, 21.342]]}}], "notes_on_the_results": {"notes": ["at electron barriers under 0.19 eV the Fermi level is inside r²SCAN's own conduction band, whose electrons may hold the barrier up", "in all of its cells the two crystals have mixed, so the interface isn't abrupt: the barrier there is that of the mixed layer found, and not of the contact's own crystal and face, and the interface energy includes the heat of that reaction, as far as this thin cell and short search let it go", "the search could add or remove atoms at the chemical potentials given, as if from a reservoir, and the interface energy includes what that gained; had the two crystals been their only source, with pure elements left over or the alloy's proportions shifted, the same cells would give 0.04 J/m², or less if those elements reacted in turn", "along (001) this ordered alloy is a stack of pure planes, and the search tried only three of each face's four endings, so which parent compound's layer meets the contact, and a surplus of up to a plane, may come from that limit or from only a slight preference"]}, "run_times": ["structure search with the learned potential PET-MAD, 2 runs (129 to 142 atoms): 501 to 658 s each on 16 vCPUs (Intel Xeon).", "r²SCAN relaxation in our DFT code, 2 runs (129 to 142 atoms): 163 to 199 s each on 16 vCPUs (AMD EPYC).", "r²SCAN single point in our DFT code (142 atoms): 608 s on 60 vCPUs (Intel Xeon).", "r²SCAN single point in our DFT code (129 atoms): 253 s on 16 vCPUs (AMD EPYC)."]}